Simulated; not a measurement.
{"formula": "Lu4CoB13", "space_group": "P4/mnc", "property": "Bader charges", "method": {"name": "r²SCAN, with Bader's analysis of the density", "program": "our DFT code", "known_error": "In our tests on over 100 crystals, our DFT code's and VASP's mean charges of an element differed by 0.01 e in the median, and by about 0.3 e at most, in perchlorates, where our DFT code's match a calculation with all the electrons."}, "notes": ["Sites are numbered by element in the order of the structure's list, and are given only where an element's atoms differ by 0.05 e or more.", "A Bader charge is not an oxidation state: in a salt it's usually smaller, and in an alloy it also counts how the atoms share the space.", "Our own script averages the atoms' charges, and gives any maximum of the density on a bond between two like atoms of a non-metal or metalloid to those atoms.", "Electrons between the atoms, as in an electride, count as an atom's unless the density has a maximum there.", "The remaining notes are on the crystal's structure and ground state.", "r²SCAN puts the magnetic metals Cr, Fe and Co too low in energy beside many of their compounds, so one that has been made can seem unstable, most of all where that element is among its competing phases."], "caution": "The crystal's structure or ground state is in some doubt; see the notes after the results.", "values": {"mean_charges_e": {"Lu": 1.73, "Co": -0.1, "B": -0.52}, "charges_of_unlike_sites_e": {"B1": -0.13, "B2": -0.49, "B3": -0.59}, "mean_basin_volumes_Å3": {"Lu": 11.8, "Co": 10.1, "B": 9.0}}, "structure": {"cell": {"a": 7.193, "c": 6.721}, "sites": [["Lu", "8h", 0.1849, 0.3197, 0], ["Co", "2a", 0, 0, 0], ["B", "2b", 0, 0, 0.5], ["B", "8g", 0.0895, 0.5895, 0.25], ["B", "16i", 0.039, 0.8288, 0.2534]], "relaxed_in": "r²SCAN", "starting_structure": "a measured one from the Crystallography Open Database"}, "ground_state": {"method": "r²SCAN", "program": "our DFT code", "energy_above_hull_meV_per_atom": 100, "magnetic_order": "none"}, "notes_on_the_results": {"notes": ["The remaining notes are on the crystal's structure and ground state.", "Its volume ends 9% smaller and its cell's c ends 11% shorter than in the measured structure from which it began, which is beyond the usual error."]}, "run_times": {"this_property": ["Our DFT code, r²SCAN single point with Bader charges (36 atoms, 250 k-points): 46 s on 16 vCPUs (AMD EPYC)."]}}